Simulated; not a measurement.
{"formula": "LiI", "space_group": "P6_3/mmc", "property": "band gap", "method": {"name": "HSE06, without phonons or spin–orbit coupling, but for the values that name the coupling", "program": "dft"}, "notes": ["HSE06's band edges were sought on its k-mesh, at points where the ground state's bands lie at or near their edges, and where its own levels pointed to a narrower gap. So a place that symmetry doesn't fix is usually taken from those bands, and is only rough.", "The change that spin–orbit coupling makes to the gap is from HSE06 made self-consistent with it.", "Coordinates of k are in the reciprocal axes of the conventional cell."], "structure": {"cell": {"a": 4.195, "c": 6.93}, "sites": [["Li", "2a", 0, 0, 0], ["I", "2c", "1/3", "2/3", 0.25]], "relaxed_in": "r²SCAN+rVV10", "starting_structure": "a calculated one from the Materials Project"}, "values": {"band_gap_eV": 5.37, "gap_type": "indirect, but nearly direct", "valence_top_at": "near k = (0.1, 0, 0)", "conduction_bottom_at": "Γ", "least_direct_gap_eV": 5.39, "least_direct_gap_at": "Γ", "band_gap_with_spin_orbit_eV": 5.01, "gap_type_with_spin_orbit": "direct, or nearly so", "least_direct_gap_with_spin_orbit_eV": 5.01}, "measured": ["Measured on LiI (rock salt, Fm-3m): band gap 6.1 eV (mostly low-temperature values).", "Measured on LiI (Fm-3m): band gap 5.9 eV.", "Measured on LiI (Fm-3m): band gap 6.0 eV.", "Measured on LiI (Fm-3m): band gap 6.4 eV."], "ground_state": {"method": "r²SCAN+rVV10", "program": "dft", "energy_above_hull_meV_per_atom": 0, "band_gap_eV": 5.1, "band_gap_with_spin_orbit_eV": 4.76, "magnetic_order": "none"}, "notes_on_the_results": {"notes": ["At their nearest, the two edges' k-points lie 0.17 Å⁻¹ apart."], "on_the_method": {"known_error": "In our tests on ten ionic halides to which it gave 4 to 6 eV, HSE06 was 1.1 to 2.6 eV narrower than the measured band gap."}}, "run_times": {"this_property": ["HSE06 single point with band energies, 2 runs (4 atoms): 7 s (48 k-points, bands at 2 k-points) and 8 s (75 k-points, bands at 9 k-points) on 16 vCPUs (AMD EPYC).", "HSE06+SOC single point with band energies (4 atoms, 48 k-points, bands at 2 k-points): 26 s on 16 vCPUs (AMD EPYC).", "Together these used 11 vCPU-minutes."]}}